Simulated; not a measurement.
{"series": "Core levels after a step on several surfaces: first InMe₃ binds at X–H and loses Me as CH₄; and in this step NH₃ replaces the grafted group's Me with NH₂, releasing CH₄", "what_changes": "the surface", "about": "These values are gathered from the members' own records, and the series may have further members that aren't given here. A pair of members is compared in the methods that have both. The methods disagree on it if two put it in opposite orders, each by more than any stated margin, and it's otherwise too close to tell if one is within that margin. Signs are counted likewise. A percentage is null where the mean size is within the margin. Agreement between methods doesn't show that they're right.", "quantities": [{"quantity": "In 3d5/2 binding energy from the clean face's vacuum level, in eV", "methods_and_checks": ["Plane-wave PAW DFT in VASP 6.6.1, as the difference of total energies with and without a core hole, corrected on a surface for the hole's periodic images. Each functional takes the same structure, which r²SCAN+rVV10 in our DFT code relaxed, mostly from a learned potential's proposal. Each element's binding energies are tied to one measured line, so the functionals' agreement on their size shows little, and it's their changes between members that test them. The runs have a frozen core, and on our test molecules r²SCAN's 2p shifts of Al, Si, P and S were on average 6 to 7% larger than all-electron PySCF's, by up to 0.6 eV, and some metals' were off by as large a share or more. A small shift whose initial- and final-state parts nearly cancel can be off by a larger one. A member with unlike atoms of an element gives the sort that its note names. Unless the quantity names an element, that atom can be of another element from one member to the next, as the one that binds comes first. Outside metals each face has its own zero, its vacuum level, so a change of binding energy between faces includes that of their potentials, and spectra wouldn't show it as it stands. Members can differ in their site and coverage, and their own records have the known errors."], "members": [{"member": "α-cristobalite SiO₂(101) with 4.9 single silanols per nm²", "note": "3d5/2 of In in CH5InN, bonded to N and C, and to 2 O of the surface; its sort is unchecked against measurements", "r²SCAN": 451.15, "HSE06": 451.2, "PBEsol": 451.09}, {"member": "β-Si₃N₄(0001) with 6.0 NH₂ and 6.0 NH per nm²", "note": "3d5/2 of In in CH5InN, bonded to N and C, and to 3 N of the surface; its sort is unchecked against measurements", "r²SCAN": 448.01, "HSE06": 448.01, "PBEsol": 447.95}], "agreement": {"margin": 0.1, "all methods": {"on_each_member's_sign": {"agree": 2, "disagree": 0}, "on_each_pair's_order": {"agree": 1, "disagree": 0}}, "HSE06 against r²SCAN": {"on_each_member's_sign": {"agree": 2, "disagree": 0}, "on_each_pair's_order": {"agree": 1, "disagree": 0}, "mean_difference": 0.025, "mean_absolute_difference_as_percent_of_the_mean_size": 0.0, "mean_absolute_difference_in_changes_between_members_as_percent_of_their_mean_size": 1.6}, "PBEsol against r²SCAN": {"on_each_member's_sign": {"agree": 2, "disagree": 0}, "on_each_pair's_order": {"agree": 1, "disagree": 0}, "mean_difference": -0.06, "mean_absolute_difference_as_percent_of_the_mean_size": 0.0, "mean_absolute_difference_in_changes_between_members_as_percent_of_their_mean_size": 0.0}}}, {"quantity": "N 1s binding energy from the clean face's vacuum level, in eV", "methods_and_checks": ["Plane-wave PAW DFT in VASP 6.6.1, as the difference of total energies with and without a core hole, corrected on a surface for the hole's periodic images. Each functional takes the same structure, which r²SCAN+rVV10 in our DFT code relaxed, mostly from a learned potential's proposal. Each element's binding energies are tied to one measured line, so the functionals' agreement on their size shows little, and it's their changes between members that test them. The runs have a frozen core, and on our test molecules r²SCAN's 2p shifts of Al, Si, P and S were on average 6 to 7% larger than all-electron PySCF's, by up to 0.6 eV, and some metals' were off by as large a share or more. A small shift whose initial- and final-state parts nearly cancel can be off by a larger one. A member with unlike atoms of an element gives the sort that its note names. Unless the quantity names an element, that atom can be of another element from one member to the next, as the one that binds comes first. Outside metals each face has its own zero, its vacuum level, so a change of binding energy between faces includes that of their potentials, and spectra wouldn't show it as it stands. Members can differ in their site and coverage, and their own records have the known errors."], "members": [{"member": "α-cristobalite SiO₂(101) with 4.9 single silanols per nm²", "note": "1s of N in CH5InN, bonded to 2 H and In; its sort is unchecked against measurements", "r²SCAN": 404.34, "HSE06": 404.37, "PBEsol": 404.4}, {"member": "β-Si₃N₄(0001) with 6.0 NH₂ and 6.0 NH per nm²", "note": "1s of N in CH5InN, bonded to 2 H and In; its sort is unchecked against measurements", "r²SCAN": 401.63, "HSE06": 401.65, "PBEsol": 401.73}], "agreement": {"margin": 0.1, "all methods": {"on_each_member's_sign": {"agree": 2, "disagree": 0}, "on_each_pair's_order": {"agree": 1, "disagree": 0}}, "HSE06 against r²SCAN": {"on_each_member's_sign": {"agree": 2, "disagree": 0}, "on_each_pair's_order": {"agree": 1, "disagree": 0}, "mean_difference": 0.025, "mean_absolute_difference_as_percent_of_the_mean_size": 0.0, "mean_absolute_difference_in_changes_between_members_as_percent_of_their_mean_size": 0.4}, "PBEsol against r²SCAN": {"on_each_member's_sign": {"agree": 2, "disagree": 0}, "on_each_pair's_order": {"agree": 1, "disagree": 0}, "mean_difference": 0.08, "mean_absolute_difference_as_percent_of_the_mean_size": 0.0, "mean_absolute_difference_in_changes_between_members_as_percent_of_their_mean_size": 1.5}}}, {"quantity": "C 1s binding energy from the clean face's vacuum level, in eV", "methods_and_checks": ["Plane-wave PAW DFT in VASP 6.6.1, as the difference of total energies with and without a core hole, corrected on a surface for the hole's periodic images. Each functional takes the same structure, which r²SCAN+rVV10 in our DFT code relaxed, mostly from a learned potential's proposal. Each element's binding energies are tied to one measured line, so the functionals' agreement on their size shows little, and it's their changes between members that test them. The runs have a frozen core, and on our test molecules r²SCAN's 2p shifts of Al, Si, P and S were on average 6 to 7% larger than all-electron PySCF's, by up to 0.6 eV, and some metals' were off by as large a share or more. A small shift whose initial- and final-state parts nearly cancel can be off by a larger one. A member with unlike atoms of an element gives the sort that its note names. Unless the quantity names an element, that atom can be of another element from one member to the next, as the one that binds comes first. Outside metals each face has its own zero, its vacuum level, so a change of binding energy between faces includes that of their potentials, and spectra wouldn't show it as it stands. Members can differ in their site and coverage, and their own records have the known errors."], "members": [{"member": "α-cristobalite SiO₂(101) with 4.9 single silanols per nm²", "note": "1s of C in CH5InN, bonded to 3 H and In; its sort is unchecked against measurements", "r²SCAN": 290.1, "HSE06": 290.15, "PBEsol": 290.19}, {"member": "β-Si₃N₄(0001) with 6.0 NH₂ and 6.0 NH per nm²", "note": "1s of C in CH5InN, bonded to 3 H and In; its sort is unchecked against measurements", "r²SCAN": 287.74, "HSE06": 287.78, "PBEsol": 287.84}], "agreement": {"margin": 0.1, "all methods": {"on_each_member's_sign": {"agree": 2, "disagree": 0}, "on_each_pair's_order": {"agree": 1, "disagree": 0}}, "HSE06 against r²SCAN": {"on_each_member's_sign": {"agree": 2, "disagree": 0}, "on_each_pair's_order": {"agree": 1, "disagree": 0}, "mean_difference": 0.045, "mean_absolute_difference_as_percent_of_the_mean_size": 0.0, "mean_absolute_difference_in_changes_between_members_as_percent_of_their_mean_size": 0.4}, "PBEsol against r²SCAN": {"on_each_member's_sign": {"agree": 2, "disagree": 0}, "on_each_pair's_order": {"agree": 1, "disagree": 0}, "mean_difference": 0.095, "mean_absolute_difference_as_percent_of_the_mean_size": 0.0, "mean_absolute_difference_in_changes_between_members_as_percent_of_their_mean_size": 0.4}}}, {"quantity": "shift from the substrate's own line, of a surface atom that the species has changed, in eV", "methods_and_checks": ["Plane-wave PAW DFT in VASP 6.6.1, as the difference of total energies with and without a core hole, corrected on a surface for the hole's periodic images. Each functional takes the same structure, which r²SCAN+rVV10 in our DFT code relaxed, mostly from a learned potential's proposal. Each element's binding energies are tied to one measured line, so the functionals' agreement on their size shows little, and it's their changes between members that test them. The runs have a frozen core, and on our test molecules r²SCAN's 2p shifts of Al, Si, P and S were on average 6 to 7% larger than all-electron PySCF's, by up to 0.6 eV, and some metals' were off by as large a share or more. A small shift whose initial- and final-state parts nearly cancel can be off by a larger one. A member with unlike atoms of an element gives the sort that its note names. Unless the quantity names an element, that atom can be of another element from one member to the next, as the one that binds comes first. Outside metals each face has its own zero, its vacuum level, so a change of binding energy between faces includes that of their potentials, and spectra wouldn't show it as it stands. Members can differ in their site and coverage, and their own records have the known errors."], "members": [{"member": "α-cristobalite SiO₂(101) with 4.9 single silanols per nm²", "note": "1s of surface O bonded to Si, and to In of the species; its sort is unchecked against measurements", "r²SCAN": -1.42, "HSE06": -1.44, "PBEsol": -1.33}, {"member": "β-Si₃N₄(0001) with 6.0 NH₂ and 6.0 NH per nm²", "note": "1s of surface N bonded to 2 Si, and to In of the species; its sort is unchecked against measurements", "r²SCAN": -0.61, "HSE06": -0.58, "PBEsol": -0.55}], "agreement": {"margin": 0.1, "all methods": {"on_each_member's_sign": {"agree": 2, "disagree": 0}, "on_each_pair's_order": {"agree": 1, "disagree": 0}}, "HSE06 against r²SCAN": {"on_each_member's_sign": {"agree": 2, "disagree": 0}, "on_each_pair's_order": {"agree": 1, "disagree": 0}, "mean_difference": 0.005, "mean_absolute_difference_as_percent_of_the_mean_size": 2.5, "mean_absolute_difference_in_changes_between_members_as_percent_of_their_mean_size": 6.2}, "PBEsol against r²SCAN": {"on_each_member's_sign": {"agree": 2, "disagree": 0}, "on_each_pair's_order": {"agree": 1, "disagree": 0}, "mean_difference": 0.075, "mean_absolute_difference_as_percent_of_the_mean_size": 7.4, "mean_absolute_difference_in_changes_between_members_as_percent_of_their_mean_size": 3.7}}}]}